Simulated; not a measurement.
{"formula": "Sr2GaSiP", "space_group": "P2_1/m", "property": "point defect", "of": {"defect": "Li on Sr's site", "site": ["Sr", "2e", 0.1842, 0.25, 0.4029]}, "method": {"name": "HSE06 supercell at one k-point, with the atoms held where r²SCAN+rVV10 left them after a search in PBEsol, and corrected for its size", "program": "VASP 6.6.1, with our DFT code for the band gap and the permittivities, and pydefect 0.10.1 for the correction"}, "notes": ["Only the nearest neighbours are listed, so longer bonds may be left out.", "A shallow level's depth isn't the hybrid's own, since the model takes its mass and permittivity from the study in r²SCAN."], "caution": "Some of these results are doubtful; see the notes after them.", "values": {"host_band_gap_eV": 0.44, "stable_charges": [0, -1], "transition_levels": [{"charges": "0/-1", "above_valence_band_eV": 0.0, "below_conduction_band_eV": 0.44, "kind": "shallow acceptor"}]}, "structure": {"cell": {"a": 7.446, "b": 4.199, "c": 9.317, "beta": 107.5}, "sites": [["Sr", "2e", 0.1842, 0.25, 0.4029], ["Sr", "2e", 0.231, 0.25, 0.964], ["Ga", "2e", 0.5024, 0.25, 0.7344], ["Si", "2e", 0.68, 0.25, 0.3004], ["P", "2e", 0.823, 0.25, 0.8232]], "relaxed_in": "r²SCAN+rVV10", "starting_structure": "a calculated one from the Alexandria database"}, "ground_state": {"method": "r²SCAN+rVV10", "program": "our DFT code", "energy_above_hull_meV_per_atom": 102, "magnetic_order": "none"}, "notes_on_the_results": {"notes": ["Charges from +1 to −1 were calculated, in a supercell of 50 atoms whose images lie 10.9 Å apart. There, at one mean-value k-point, away from Γ, VASP relaxed ten defect structures with PBEsol, and then, with r²SCAN+rVV10, the best at each charge that the defect held. A relaxation stops, often at its first step in the second functional, once it is predicted to gain under 4 meV more in the first or 8 meV in the second, and that gain is counted. One that runs out of steps may have up to 50 meV left. The size correction (after Kumagai and Oba) uses a static permittivity of 17 to 26 by axis. Of two sites it is on the one that is lowest at a charge of −1, by 0.03 eV in PBEsol. Its other charges were started only there, and on another site its levels may differ.", "VASP then ran HSE06 on three of the defect's structures and on the perfect cell, with the atoms held. Those are the states that were stable in r²SCAN or might become so, and the hybrid hasn't tested any other charge. The valence-band top is the perfect cell's highest level, moved by r²SCAN's step from its k-point to the true top, and the gap of 0.4 eV is HSE06's by our DFT code.", "As the Fermi level rises through the gap, the defect's charge goes from 0 to −1. (0/−1) is shallow: no deeper state of its hole was found, and a hydrogen-like model with a calculated band mass of 0.26 free-electron masses binds it by under 0.01 eV. No positive state was found to be stable in the gap (though the crossing (+1/−1) lies only 0.01 eV inside the valence band).", "Counting from the valence-band top, the study from r²SCAN+rVV10's energies, in the same gap, has (0/−1) shallow, under 0.01 eV from the valence-band top by a hydrogen-like model.", "At a charge of −1, it has 2 P at 2.53 Å and 1 Si at 3.74 Å, where Sr had 2 P at 2.96 Å, 1 Ga at 3.28 Å and 3 Si at 3.38 to 3.59 Å (of which 1 Ga is now 3.58 Å away and 2 Si are now 3.87 to 3.92 Å away), and lies 0.6 Å off the site.", "In HSE06 some of the charge is in a band at a charge of 0, so that state is left out.", "These further numbers aren't settled. A state at a charge of 0 isn't counted, since some of the charge is in a band. If it is counted, then by HSE06's own states, at +1, 0 and −1, (0/−1) lies 0.25 eV inside the valence band. The energy of so spread a hole depends on the cell. At its one k-point, the perfect crystal's highest filled level lies 0.51 eV below the valence-band top, and the hole gains up to 0.09 eV by exchange with itself.", "The remaining notes are on the crystal's structure and ground state.", "In r²SCAN+rVV10, a gap as narrow as this crystal's is often half the real one, or less."], "on_the_method": {"known_error": "Only two deep acceptors' levels were checked, which were 0.06 and 0.13 eV deeper than measured."}}, "run_times": {"this_property": ["Our DFT code, r²SCAN single point, 2 runs (10 atoms): 6 s (36 k-points) and 14 s (144 k-points) on 4 vCPUs (AMD EPYC).", "Our DFT code, r²SCAN single point with band energies (10 atoms, 90 k-points, bands at 157 k-points): 9 s on 16 vCPUs (AMD EPYC).", "Our DFT code, r²SCAN single point with band energies, 2 runs (10 atoms): 15 s (90 k-points, bands at 35 k-points) and 36 s (72 k-points, bands at 4 k-points) on 4 vCPUs.", "Our DFT code, HSE06 single point with band energies, 4 runs (10 atoms, 70 k-points): from 1.9 min (bands at 4 k-points) to 9.0 min (bands at 8 k-points) on 16 vCPUs, summing to 18 min.", "Our DFT code, r²SCAN DFPT Γ-point phonons, permittivity and Born charges with their ground state (10 atoms, 144 k-points, further k-points of its own for the field's response): 3.4 min on 16 vCPUs (AMD EPYC).", "pydefect, finite-size charge corrections, 15 runs: 2 to 4 s each on 4 vCPUs (AMD EPYC), summing to 33 s.", "Its runs, timed or not, include those on the perfect crystal, and the semilocal search for the defect's structures."]}}